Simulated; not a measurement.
{"material": "amorphous SiO₂/largely crystalline HfO₂ with an oxide layer of 75% Sn and 25% Nd", "family": "dipole layers between amorphous silica and largely crystalline hafnia", "design": {"dopant": "Sn", "codopant": "Nd", "share": 25}, "added_cations_1e14_per_cm2": {"Nd": 1.81, "Sn": 5.44}, "method": "Learned potentials made this structure. NEP89 quenched the two films, and PET-MAD relaxed them, and then, with every mass set to 25 u, melted the middle of the stack at 5000 K, held it at 3200 K for 4.5 ps, cooled it to 1400 K in 9 ps and then to 100 K, and relaxed it. r²SCAN in our DFT code at 500 eV (PAW, Γ point, dipole correction) then relaxed it for up to 12 steps, towards 0.12 eV/Å. Atoms tagged 0 stayed where the potentials put them, and those tagged 2 moved as one body. The undoped stacks' and crystalline oxides' values were calculated beforehand in our DFT code, with the same PAW files. A threshold shift is the vacuum step of a blank, which is the same stack with a layer of HfO₂, less this stack's. The learned potential is poor for open 4f shells, so it melted La in place of Nd, and only the DFT relaxation tells the two apart. There Nd is trivalent, with its 4f electrons held in the core, so their levels are left out of the gap.", "check_against_measurements": "This method missed its check: for six elements, differences between mean shifts were 0.32 V off, where 0.25 was allowed and predicting no change gives 0.44. That supports a large change's direction, and not its size. The other quantities are unchecked. No measured shift was compared for Nd. No measured shift was compared for Sn.", "limits": "There is no silicon channel, gate metal or fixed charge, and the layer was put at the interface by hand. The potentials have no explicit long-range electrostatics. PET-MAD's energies favour large dipoles more than r²SCAN's do, so it probably exaggerates differences between layers. The slab's free faces can set its gap. The melt's height is fixed by an assumed volume for each oxide, which the added thickness mostly repeats.", "note": "This is one small glass. Its step scatters from glass to glass by 0.6 to 1.2 V, depending on the layer, so only the mean of many is a prediction. A state's shares are as our DFT code divides it among the atoms, and another division would give other shares.", "caution": "Some of these results are doubtful; see the notes after them.", "zero_of_the_shifts": "The blank only adds HfO₂ to HfO₂, which should shift nothing, yet its vacuum step lies 0.26 ± 0.05 V from that of the stack with no layer, for an unknown cause. So the zero of these shifts is unsure by about that much, and those from the blank were mostly more negative than the measured ones. This layer's mean shift is negative from the blank and positive from the stack with no layer, so the calculation doesn't show which way it moves a threshold.", "threshold_shift_of_all_cells_V": {"mean": -0.174, "standard_error": 0.07, "cells": 122, "mean_from_the_stack_with_no_layer": 0.072}, "r2SCAN": {"vacuum_step_hafnia_less_silica_eV": -2.015, "slab_gap_eV": 2.165, "highest_filled_state_shares": {"Si": 0.03, "O": 0.96, "Hf": 0.0, "Sn": 0.0, "Nd": 0.01}, "lowest_empty_state_shares": {"Si": 0.02, "O": 0.57, "Hf": 0.04, "Sn": 0.37, "Nd": 0.0}, "threshold_shift_V": 0.855, "largest_force_left_eV_per_angstrom": 0.057, "dopants": {"Nd": {"effective_coordination_number": 6.27, "oxygen_bond_angstrom": 2.446, "share_of_its_oxygens_on_Si": 0.33, "share_of_its_oxygens_on_Hf": 0.73}, "Sn": {"effective_coordination_number": 4.58, "oxygen_bond_angstrom": 2.018, "share_of_its_oxygens_on_Si": 0.59, "share_of_its_oxygens_on_Hf": 0.32}}, "Si_O_Si_bridges": 37, "oxygens_on_one_Si": 22, "O_O_bonds": 0}, "structure_from_the_learned_potentials": {"cell_angstrom": [10.5, 10.5, 30.0], "elements": "Si Si O O Si O Si O Si Si O O O O O O Si O O Si O O Si O O O O O Si O O O O Si O O Si Si O O Si O Si Si O O Si Si O O O O O O Si O O O O O O O Si O O Si O Si Si O O Si O O O O O O Hf O Hf O O O Hf O O O O O O O Hf O O Hf O O O Hf O Hf Hf Hf Hf O Hf O Hf Hf O Hf O O O O O Hf O O Hf Hf O O Hf Hf O O O O O O O O O Hf Hf O O O Hf O Hf Hf O O Sn Nd O O Sn Sn Nd Sn O O Sn O O O O O O O Sn O O", "tags": "01010000111000011101111001001111111001100001110001010110001110011110111022211112211121111122122211112122122121122121211221212111121112221121111211111111111111111111111", "positions_angstrom": [[4.026, 0.804, 6.31], [7.569, 4.614, 17.213], [7.85, 9.579, 5.464], [8.069, 6.182, 9.982], [6.425, 9.243, 6.222], [7.815, 1.216, 8.678], [9.622, 6.257, 6.139], [5.628, 2.714, 8.957], [5.041, 7.852, 10.997], [2.811, 2.484, 10.972], [2.063, 5.585, 11.859], [0.784, 2.546, 5.619], [5.471, 4.987, 5.67], [0.204, 5.222, 5.439], [9.85, 6.064, 7.758], [5.913, 7.678, 9.649], [7.082, 2.349, 9.573], [1.733, 9.87, 9.656], [6.724, 6.075, 7.731], [6.612, 6.284, 9.304], [10.291, 4.675, 9.972], [3.555, 3.789, 10.369], [8.74, 4.776, 10.431], [9.876, 7.841, 5.792], [8.093, 5.905, 5.63], [5.186, 9.432, 11.327], [2.8, 4.302, 5.558], [1.184, 4.244, 7.632], [3.387, 8.24, 15.033], [6.894, 1.966, 11.131], [1.673, 6.204, 9.229], [3.91, 1.502, 11.594], [2.17, 7.231, 14.725], [4.696, 4.012, 9.258], [5.627, 5.149, 9.895], [3.598, 0.368, 7.843], [8.024, 10.09, 8.587], [2.087, 6.694, 10.719], [5.654, 6.926, 12.181], [4.524, 2.376, 6.154], [1.084, 0.961, 5.922], [5.212, 10.276, 5.838], [9.383, 9.387, 6.034], [8.555, 9.562, 11.695], [10.296, 5.812, 14.029], [2.127, 1.865, 9.619], [1.238, 4.073, 6.02], [2.177, 0.593, 8.632], [4.113, 4.438, 7.811], [2.721, 9.693, 15.407], [6.049, 7.687, 5.823], [3.515, 7.435, 10.667], [2.629, 0.649, 5.442], [8.155, 9.574, 10.124], [7.953, 1.866, 12.356], [6.734, 9.429, 7.824], [9.28, 9.691, 7.639], [1.032, 0.646, 7.51], [4.188, 2.378, 16.259], [1.697, 2.806, 12.143], [1.011, 7.83, 11.147], [10.432, 10.447, 5.341], [4.257, 4.004, 6.253], [8.027, 3.644, 9.525], [8.676, 4.677, 12.008], [1.193, 9.41, 11.114], [10.194, 9.896, 11.642], [0.467, 5.274, 8.652], [2.913, 3.327, 15.734], [2.802, 4.186, 14.414], [2.098, 10.056, 12.335], [6.55, 6.152, 6.137], [5.471, 9.887, 23.847], [7.937, 8.467, 22.505], [2.921, 10.01, 23.961], [10.374, 3.321, 14.238], [5.209, 5.564, 21.698], [7.565, 2.735, 13.682], [2.812, 0.598, 16.772], [10.444, 10.038, 24.004], [9.773, 1.464, 23.651], [1.513, 6.995, 17.583], [0.232, 8.292, 21.98], [9.885, 0.975, 15.802], [9.54, 4.801, 23.518], [4.366, 8.614, 13.774], [3.884, 5.144, 19.176], [6.812, 0.028, 20.251], [5.061, 0.932, 14.09], [10.491, 4.919, 21.782], [3.032, 6.668, 23.888], [7.961, 4.616, 22.334], [4.542, 3.586, 18.111], [0.536, 3.127, 23.797], [8.406, 6.493, 23.978], [6.692, 10.072, 22.278], [8.38, 3.897, 15.972], [2.932, 1.577, 18.622], [5.603, 2.228, 19.118], [0.516, 6.834, 15.706], [5.5, 1.411, 22.042], [4.371, 6.884, 20.032], [4.176, 8.35, 23.399], [1.866, 3.123, 22.272], [8.4, 7.294, 18.838], [2.689, 8.377, 21.985], [1.577, 10.073, 22.354], [7.941, 0.225, 12.702], [4.228, 1.164, 23.652], [7.598, 1.619, 19.239], [1.96, 6.678, 20.144], [9.598, 8.142, 23.556], [0.346, 6.553, 23.86], [5.305, 8.387, 21.612], [2.766, 4.915, 22.044], [1.676, 10.178, 20.281], [5.753, 1.854, 24.659], [10.195, 2.929, 16.275], [8.051, 3.779, 18.548], [8.623, 3.073, 24.36], [6.902, 6.442, 22.461], [1.338, 5.068, 18.432], [8.012, 0.983, 22.93], [8.401, 2.622, 20.737], [4.295, 5.051, 23.553], [8.914, 4.523, 20.391], [0.485, 2.998, 18.089], [5.954, 7.299, 18.839], [9.976, 8.543, 18.847], [3.452, 3.128, 23.722], [0.242, 1.272, 21.928], [7.834, 6.31, 20.523], [1.472, 3.205, 20.297], [5.524, 6.88, 23.835], [2.706, 1.259, 22.13], [1.659, 6.577, 22.29], [0.902, 1.464, 19.438], [3.603, 8.579, 19.133], [5.984, 4.406, 24.339], [8.031, 6.156, 17.291], [9.467, 10.001, 17.181], [7.478, 1.032, 17.027], [1.515, 8.394, 19.092], [6.813, 2.92, 23.42], [4.858, 10.326, 17.157], [1.774, 2.112, 15.733], [1.224, 4.518, 13.208], [0.329, 1.068, 13.412], [4.323, 7.578, 16.202], [7.69, 8.931, 17.785], [4.132, 10.376, 12.657], [8.484, 4.582, 13.944], [4.378, 0.32, 19.962], [6.144, 0.622, 15.651], [9.986, 8.48, 15.996], [1.194, 10.302, 17.722], [6.654, 7.718, 13.666], [2.804, 4.22, 17.094], [0.38, 4.964, 16.57], [6.643, 9.064, 15.293], [9.493, 2.054, 11.959], [7.296, 6.074, 14.529], [9.494, 0.872, 18.823], [8.191, 8.233, 12.505], [5.801, 8.437, 17.174], [5.976, 4.446, 17.12], [10.01, 5.68, 19.142]]}, "structure_after_r2SCAN": {"cell_angstrom": [10.5, 10.5, 30.0], "elements": "Si Si O O Si O Si O Si Si O O O O O O Si O O Si O O Si O O O O O Si O O O O Si O O Si Si O O Si O Si Si O O Si Si O O O O O O Si O O O O O O O Si O O Si O Si Si O O Si O O O O O O Hf O Hf O O O Hf O O O O O O O Hf O O Hf O O O Hf O Hf Hf Hf Hf O Hf O Hf Hf O Hf O O O O O Hf O O Hf Hf O O Hf Hf O O O O O O O O O Hf Hf O O O Hf O Hf Hf O O Sn Nd O O Sn Sn Nd Sn O O Sn O O O O O O O Sn O O", "tags": "01010000111000011101111001001111111001100001110001010110001110011110111022211112211121111122122211112122122121122121211221212111121112221121111211111111111111111111111", "positions_angstrom": [[4.026, 0.804, 6.31], [7.601, 4.664, 17.063], [7.85, 9.579, 5.464], [8.084, 6.212, 9.957], [6.425, 9.243, 6.222], [7.815, 1.216, 8.678], [9.622, 6.257, 6.139], [5.628, 2.714, 8.957], [5.061, 7.899, 10.923], [2.835, 2.5, 10.919], [2.166, 5.614, 11.798], [0.784, 2.546, 5.619], [5.471, 4.987, 5.67], [0.204, 5.222, 5.439], [9.85, 6.064, 7.758], [5.925, 7.7, 9.585], [7.094, 2.368, 9.542], [1.76, 9.878, 9.668], [6.724, 6.075, 7.731], [6.62, 6.297, 9.291], [10.299, 4.697, 9.995], [3.565, 3.812, 10.344], [8.722, 4.782, 10.366], [9.876, 7.841, 5.792], [8.093, 5.905, 5.63], [5.231, 9.477, 11.245], [2.8, 4.302, 5.558], [1.184, 4.244, 7.632], [3.466, 8.207, 14.919], [6.901, 2.015, 11.108], [1.669, 6.23, 9.199], [3.934, 1.53, 11.55], [2.25, 7.206, 14.58], [4.719, 4.024, 9.244], [5.646, 5.159, 9.896], [3.598, 0.368, 7.843], [8.024, 10.09, 8.587], [2.122, 6.732, 10.668], [5.686, 6.959, 12.092], [4.524, 2.376, 6.154], [1.084, 0.961, 5.922], [5.212, 10.276, 5.838], [9.383, 9.387, 6.034], [8.595, 9.567, 11.673], [10.323, 5.824, 13.858], [2.128, 1.882, 9.59], [1.238, 4.073, 6.02], [2.177, 0.593, 8.632], [4.113, 4.438, 7.811], [2.802, 9.629, 15.382], [6.049, 7.687, 5.823], [3.53, 7.505, 10.597], [2.629, 0.649, 5.442], [8.189, 9.564, 10.113], [7.966, 1.859, 12.31], [6.734, 9.429, 7.824], [9.28, 9.691, 7.639], [1.032, 0.646, 7.51], [4.281, 2.413, 16.106], [1.708, 2.808, 12.081], [1.043, 7.841, 11.16], [10.432, 10.447, 5.341], [4.257, 4.004, 6.253], [8.039, 3.664, 9.425], [8.519, 4.61, 11.923], [1.219, 9.42, 11.119], [10.229, 9.917, 11.652], [0.467, 5.274, 8.652], [2.998, 3.331, 15.566], [2.867, 4.219, 14.272], [2.118, 10.091, 12.335], [6.55, 6.152, 6.137], [5.536, 9.952, 23.642], [8.002, 8.533, 22.299], [2.987, 10.076, 23.755], [10.424, 3.337, 14.102], [5.274, 5.631, 21.485], [7.599, 2.682, 13.676], [2.911, 0.628, 16.62], [10.51, 10.103, 23.798], [9.838, 1.529, 23.445], [1.582, 7.012, 17.394], [0.292, 8.347, 21.777], [9.979, 0.977, 15.595], [9.605, 4.866, 23.312], [4.41, 8.641, 13.662], [3.952, 5.186, 18.991], [6.873, 0.07, 20.051], [5.06, 0.946, 14.018], [10.568, 4.98, 21.589], [3.098, 6.733, 23.682], [8.026, 4.681, 22.128], [4.592, 3.596, 17.958], [0.602, 3.192, 23.591], [8.471, 6.559, 23.773], [6.758, 10.137, 22.072], [8.436, 3.928, 15.856], [3.027, 1.612, 18.463], [5.674, 2.249, 18.948], [0.572, 6.845, 15.528], [5.566, 1.477, 21.836], [4.43, 6.931, 19.828], [4.241, 8.415, 23.193], [1.931, 3.188, 22.066], [8.491, 7.348, 18.658], [2.754, 8.442, 21.779], [1.643, 10.139, 22.148], [7.939, 0.221, 12.658], [4.293, 1.229, 23.446], [7.671, 1.667, 19.067], [2.048, 6.745, 19.947], [9.663, 8.208, 23.35], [0.411, 6.619, 23.654], [5.352, 8.475, 21.406], [2.832, 4.98, 21.838], [1.762, 10.219, 20.093], [5.819, 1.919, 24.454], [10.241, 2.937, 16.108], [8.078, 3.832, 18.402], [8.689, 3.139, 24.154], [6.967, 6.507, 22.255], [1.406, 5.081, 18.244], [8.077, 1.049, 22.724], [8.474, 2.668, 20.573], [4.361, 5.116, 23.347], [8.979, 4.575, 20.201], [0.541, 3.004, 17.907], [6.022, 7.345, 18.668], [10.073, 8.586, 18.681], [3.518, 3.193, 23.516], [0.315, 1.348, 21.717], [7.92, 6.38, 20.337], [1.542, 3.284, 20.087], [5.59, 6.945, 23.629], [2.771, 1.324, 21.924], [1.725, 6.643, 22.084], [0.972, 1.499, 19.266], [3.69, 8.652, 18.92], [6.05, 4.472, 24.133], [8.072, 6.201, 17.133], [9.558, 10.038, 17.011], [7.594, 1.105, 16.859], [1.604, 8.441, 18.872], [6.879, 2.986, 23.214], [4.983, 10.382, 17.035], [1.866, 2.11, 15.552], [1.278, 4.54, 13.094], [0.378, 1.118, 13.29], [4.457, 7.543, 16.04], [7.775, 8.983, 17.626], [4.166, 10.394, 12.575], [8.504, 4.574, 13.847], [4.476, 0.352, 19.755], [6.261, 0.686, 15.49], [10.056, 8.486, 15.863], [1.258, 10.375, 17.557], [6.699, 7.714, 13.572], [2.854, 4.207, 16.938], [0.444, 4.972, 16.385], [6.713, 9.109, 15.154], [9.486, 2.053, 11.868], [7.317, 6.06, 14.422], [9.562, 0.896, 18.669], [8.275, 8.226, 12.484], [5.88, 8.491, 17.015], [6.014, 4.477, 16.96], [10.08, 5.705, 18.945]]}, "notes_on_the_results": {"known_limit": "Where our DFT code holds a lanthanide's 4f shell in the core, it uses pslibrary's PAW files with an added f projector. That projector was set by agreement with VASP, so a repeat in VASP isn't wholly independent. "}, "run_times": ["melt and quench of 2 cells with the learned potential PET-MAD, 64 runs (167 atoms): 2,183 to 5,127 s each on 4 vCPUs (AMD EPYC, Intel Xeon).", "r²SCAN relaxation in our DFT code, 128 runs (167 atoms): 126 to 1,354 s each on 16 vCPUs (AMD EPYC, Intel Xeon).", "HSE06 single point in our DFT code, 3 runs (167 atoms): 932 to 1,155 s each on 16 vCPUs (Intel Xeon)."]}